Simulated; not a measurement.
{"formula": "Ag4Sn", "space_group": "I4/m", "property": "band gap", "method": {"name": "HSE06, without phonons or spin–orbit coupling", "program": "dft", "known_error": "In our tests HSE06 closed several narrow gaps, of up to 0.3 eV, and an optical one of 0.75 eV. A zero can also be false where the real crystal has a lower symmetry."}, "notes": ["The remaining notes are on the crystal's structure and ground state.", "r²SCAN puts grey tin, the reference for Sn, about 0.1 eV per atom too far below white tin, the metal (against the real difference in Mehl et al., arXiv:2010.07168). So a metal's formation energy can be about 0.1 eV too high for each Sn atom, as our fit to measured intermetallics also finds, with a wide scatter. That changes its energy above the hull only where elemental Sn is a competing phase."], "structure": {"cell": {"a": 6.59, "c": 4.254}, "sites": [["Ag", "8h", 0.1955, 0.3977, 0], ["Sn", "2a", 0, 0, 0]], "relaxed_in": "r²SCAN", "starting_structure": "a calculated one, made by putting other elements into a structure from the Materials Project or the Crystallography Open Database and relaxing it with the learned potential PET-OMat"}, "values": {"band_gap_eV": 0.0, "band_gap_with_spin_orbit_eV": null}, "ground_state": {"method": "r²SCAN", "program": "dft", "energy_above_hull_meV_per_atom": 26, "band_gap_eV": 0.0, "band_gap_with_spin_orbit_eV": 0.0, "magnetic_order": "none"}, "notes_on_the_results": {"notes": ["HSE06 with spin–orbit coupling wasn't run, since so plain a metal would have no gap with it either."]}, "run_times": {"this_property": ["HSE06 single point with band energies (5 atoms, 192 k-points, bands at 6 k-points): 46 s on 16 vCPUs (AMD EPYC)."]}}